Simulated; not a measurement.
{"formula": "GaTiTaO6", "space_group": "P4_2nm", "property": "Pockels effect", "method": {"name": "r²SCAN perturbation theory for χ⁽²⁾, the Raman tensors, the Born charges and the vibrations at Γ, in a clamped cell at 0 K and at low optical frequency", "program": "The DFT code, with our own scripts for combining those by Veithen, Gonze and Ghosez's formula", "known_error": "In our tests of χ⁽²⁾, from which the electrons' part follows, on 17 crystals with gaps over 1.5 eV in r²SCAN, a main entry was typically 15% from the one measured with infrared light and at worst 3 times it, in NaNO₂, and small entries were far rougher."}, "notes": ["The electrons' response keeps r²SCAN's own gap, which is about 2.3 eV on its k-mesh, though a mesh can miss the band edges. The electrons' part of r doesn't rest on the vibrations, and is given for its own best directions.", "The values leave out spin–orbit coupling.", "The remaining notes are on the crystal's structure and ground state.", "The gap in r²SCAN is typically 20 to 30% too narrow, by our tests."], "structure": {"cell": {"a": 4.624, "c": 8.992}, "sites": [["Ga", "2a", 0, 0, 0], ["Ti", "2a", 0, 0, 0.332], ["Ta", "2a", 0, 0, 0.666], ["O", "4c", 0.1953, 0.1953, 0.1673], ["O", "4c", 0.1955, 0.1955, 0.4982], ["O", "4c", 0.199, 0.199, 0.8321]], "relaxed_in": "r²SCAN", "starting_structure": "a calculated one from the Materials Project"}, "values": {"largest_r_pm_per_V": null, "largest_n3r_pm_per_V": null, "largest_n3r_over_the_permittivity_along_the_field_pm_per_V": null, "largest_electrons_part_pm_per_V": 0.46, "refractive_indices_for_light_polarised": {"across c": 2.29, "along c": 2.439}}, "ground_state": {"method": "r²SCAN", "program": "dft", "energy_above_hull_meV_per_atom": 24, "magnetic_order": "none"}, "notes_on_the_results": {"notes": ["No r is given. A vibration at Γ is imaginary, at 25i cm⁻¹, so in r²SCAN the crystal would distort, unless zero-point motion or heat holds it. The ions' response is given only at a minimum. That vibration's kinetic energy is 73% Ta and 27% Ti. Moving the atoms along the vibration at 25i cm⁻¹ would lower the space group to Cm or Pc, or further, depending on how its components are combined."]}, "run_times": {"this_property": ["r²SCAN DFPT Raman tensors and χ⁽²⁾ with their ground state (18 atoms, 75 k-points, further k-points of its own for the field's response): 3.0 min on 16 vCPUs (Intel Xeon).", "r²SCAN DFPT Γ-point phonons, permittivity and Born charges with their ground state (18 atoms, 72 k-points, further k-points of its own for the field's response): 1.8 min on 4 vCPUs (Intel Xeon 6975P-C).", "r²SCAN DFPT Γ-point phonons with their ground state (18 atoms, 294 k-points): 92 s on 16 vCPUs (AMD EPYC).", "Together these used 80 vCPU-minutes."]}}